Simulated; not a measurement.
{"formula": "CdZn4Se4S", "space_group": "Imm2", "property": "point defect", "of": {"defect": "Sm on Cd's site"}, "method": {"name": "HSE06 supercell at one k-point, with the atoms held where r²SCAN left them after a search in PBEsol, and corrected for its size, with the 4f electrons of Sm held in the core, as many as Sm³⁺ has", "program": "VASP 6.6.1, with our DFT code for the band gap and the permittivities, and pydefect 0.10.1 for the correction", "known_error": "This sort of defect wasn't checked systematically, but donors' levels deeper than 0.1 eV were 0.3 eV from measured ones on average, and anion vacancies' 0.5 eV; any level at which the 4f shell of Sm gains or loses an electron is missing, and so is any charge that needs one."}, "notes": ["Charges from +1 to −1 were calculated, in a supercell of 50 atoms whose images lie 9.9 Å apart. There, at one mean-value k-point, away from Γ, VASP relaxed eleven defect structures with PBEsol, and then, with r²SCAN, the best at each charge that the defect held. A relaxation stops, often at its first step in the second functional, once it is predicted to gain under 4 meV more in the first or 8 meV in the second, and that gain is counted. One that runs out of steps may have up to 50 meV left. The size correction (after Kumagai and Oba) uses a static permittivity of 9.5.", "Only the nearest neighbours are listed, so longer bonds may be left out.", "A shallow level's depth isn't the hybrid's own, since the model takes its mass and permittivity from the study in r²SCAN.", "The remaining notes are on the crystal's structure and ground state.", "The gap in r²SCAN is typically 20 to 30% too narrow, by our tests."], "caution": "Some of these results are doubtful; see the notes after them.", "values": {"host_band_gap_eV": 2.3, "stable_charges": [1, 0], "transition_levels": [{"charges": "+1/0", "above_valence_band_eV": 2.28, "below_conduction_band_eV": 0.02, "kind": "shallow donor"}]}, "structure": {"cell": {"a": 4.03, "b": 20.11, "c": 5.722}, "sites": [["Cd", "2a", 0, 0, 0], ["Zn", "4d", 0, 0.203, 0.0213], ["Zn", "4d", 0, 0.4007, 0.0198], ["Se", "4d", 0, 0.105, 0.2758], ["Se", "4d", 0, 0.3016, 0.2743], ["S", "2b", 0, 0.5, 0.2309]], "relaxed_in": "r²SCAN", "starting_structure": "a calculated one from the Materials Project"}, "ground_state": {"method": "r²SCAN", "program": "our DFT code", "energy_above_hull_meV_per_atom": 13, "magnetic_order": "none"}, "notes_on_the_results": {"notes": ["VASP then ran HSE06 on two of the defect's structures and on the perfect cell, with the atoms held. Those are the states that were stable in r²SCAN or might become so, and the hybrid hasn't tested any other charge. The valence-band top is the perfect cell's highest level, moved by r²SCAN's step from its k-point to the true top, and the gap of 2.3 eV is HSE06's by our DFT code.", "As the Fermi level rises through the gap, the defect's charge goes from +1 to 0. (+1/0) is shallow: no deeper state of its electron was found, and a hydrogen-like model with a calculated band mass of 0.14 free-electron masses binds it by roughly 0.022 eV. No negative state was found to be stable in the gap.", "Counting from the valence-band top, the study from r²SCAN's energies, in the same gap, has (+1/0) shallow, about 0.022 eV from the conduction-band bottom by a hydrogen-like model.", "At a charge of +1, it has 2 S at 2.65 Å and 2 Se at 2.78 Å, where Cd had 2 S at 2.54 Å and 2 Se at 2.64 Å.", "In HSE06 some of the charge is in a band at a charge of 0, so that state is left out.", "The 4f electrons of Sm are held in the core, so any band edge, level or trapping that they would bring is left out. At a charge of −1 the extra electrons spread widely from each of the search's usual starting structures that settled in PBEsol, whose conduction band lies too low. So four distorted starting structures were relaxed again at a k-point where that band lies 0.47 eV higher. The lowest structure that kept those electrons localised was relaxed in r²SCAN at the usual k-point, and kept them there too.", "These further numbers aren't settled. A state at a charge of 0 isn't counted, since some of the charge is in a band. If it is counted, then by HSE06's own states, at +1 and 0, (+1/0) lies 0.74 eV inside the conduction band. The energy of so spread an electron depends on the cell. At its one k-point, the perfect crystal's lowest empty level lies 1.05 eV above the conduction-band bottom, and the electron gains up to 0.11 eV by exchange with itself."]}, "run_times": {"this_property": ["Our DFT code, r²SCAN single point (10 atoms, 40 k-points): 6 s on 4 vCPUs (AMD EPYC 9R45).", "Our DFT code, HSE06 single point (10 atoms, 48 k-points): 54 s on 16 vCPUs (Intel Xeon).", "Our DFT code, r²SCAN single point with band energies (10 atoms, 100 k-points, bands at 4 k-points): 33 s on 4 vCPUs (Intel Xeon Platinum 8259CL).", "Our DFT code, r²SCAN DFPT Γ-point phonons, permittivity and Born charges with their ground state (10 atoms, 60 k-points, 405-point k-mesh for the density and further k-points of its own for the field's response): 6.5 min on 4 vCPUs (Intel Xeon 6975P-C).", "pydefect, finite-size charge corrections, 13 runs: 2 to 3 s each on 4 vCPUs (AMD EPYC), summing to 36 s.", "Its runs, timed or not, include those on the perfect crystal, and the semilocal search for the defect's structures."]}}